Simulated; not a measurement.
{"formula": "SrCuF6", "space_group": "R-3m", "property": "surface energy and work function", "of": {"face": "(1 0 -1 0)", "termination": "F, with 2 F at 0.72 Å and SrCu at 1.44 Å beneath it as cut"}, "method": {"name": "r²SCAN on a slab", "program": "dft", "known_error": "In our r²SCAN tests on four faces of Fe and Ni, work functions were 0.25 to 1.0 eV too low, and Fe's mean surface energy matched measurement; other magnets' are untested."}, "notes": ["The slab was started in the crystal's magnetic order, and no other was tried at the face.", "The surface stress is rough: in our test on one face of a metal, it went from 0.8 to 1.9 N/m with the mesh and the thickness.", "The moments are sizes, for each element's outermost atoms, however deep those lie. Each is within a sphere whose radius is about 0.4 of its atom's shortest bond, so a change in that bond at the face changes the value by that alone.", "The cut isn't flat, but goes round some atoms.", "The cut breaks 16.9 Sr–F (2.69 Å) bonds per nm², for the two new faces together.", "The slab is bare and stoichiometric. A learned potential (PET-OMat) chose its cut and starting positions, from which r²SCAN relaxed it. A reconstruction may have been missed, and no other thickness was tried.", "The remaining notes are on the crystal's structure and ground state.", "Without a U, r²SCAN can turn an insulating oxide or halide with moments into a metal.", "r²SCAN can give a metal moments that are too large, or that the real one lacks, and can choose the wrong order."], "caution": "Some of these results are doubtful; see the notes after them.", "values": {"surface_energy_J_per_m2": 0.29, "work_function_eV": 8.94, "tensile_surface_stress_averaged_over_directions_N_per_m": 0.5, "outer_atoms_move_out_from_slab_middle_A": {"F": 0.03}, "moment_within_spheres_of_topmost_atoms_μB": {"Cu": 0.38}, "their_moment_within_spheres_in_the_crystal_μB": {"Cu": 0.66}}, "structure": {"cell": {"a": 7.161, "c": 6.619}, "sites": [["Sr", "3a", 0, 0, 0], ["Cu", "3b", 0, 0, 0.5], ["F", "18h", 0.1162, 0.8838, 0.6681]], "relaxed_in": "r²SCAN", "starting_structure": "a calculated one from the Alexandria database", "slab": {"atoms": 40, "thickness_A": 10.3, "surface_cell": {"a": 6.62, "b": 7.16, "gamma": 90.0}}}, "ground_state": {"method": "r²SCAN", "program": "dft", "energy_above_hull_meV_per_atom": 0, "magnetic_order": "ferromagnetic", "kind_of_order_is_decided_in_this_method": false}, "notes_on_the_results": {"notes": ["The atoms of so soft a crystal can stay where the learned potential left them, with forces under the limit, so the outer atoms' moves are unsure.", "The remaining notes are on the crystal's structure and ground state.", "The magnetic order is undecided, since the lowest states are too close to rank with confidence.", "The Cu ions lie on a symmetry axis and, by a rough count from the net moment, may have their d level partly filled. Uniform strains that split it led to no clearly lower state, but no run started from a Jahn–Teller distortion that alternates from ion to ion. So r²SCAN could have missed a gap that needs such a distortion, or an order of the orbitals or charges."]}, "run_times": {"this_property": ["The learned potential PET-OMat, first guess at the structure, which DFT may not use (8 atoms): 11 s on 4 vCPUs (Intel Xeon).", "The learned potential PET-OMat, screening and relaxations of candidate slabs, 3 runs (at most 96 atoms): from 98 s (1 face) to 6.0 min (13 faces) on 16 vCPUs (AMD EPYC), summing to 11 min.", "r²SCAN relaxation in a fixed cell, 4 runs (spin-polarised, cell with vacuum): from 80 s (24 atoms, 48 k-points, 5 steps) to 4.5 min (48 atoms, 36 k-points, 6 steps) on 16 vCPUs (Intel Xeon), summing to 12 min.", "r²SCAN single point, 8 runs (spin-polarised): from 27 s (8 atoms, 2,160 k-points) to 4.8 min (48 atoms, 72 k-points, cell with vacuum) on 16 vCPUs (Intel Xeon), summing to 16 min.", "Together these used 10 vCPU-hours.", "These runs were for 4 cuts of its faces together."]}}